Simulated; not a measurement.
{"formula": "CaMgAg4", "space_group": "F-43m", "property": "plasma frequency and Fermi velocity", "method": {"name": "r²SCAN", "program": "The DFT code and BoltzTraP2 26.3.1", "known_error": "In our tests on 28 metals, its plasma frequencies missed the measured ones by 13% in the median and were mostly too high, most of all in the magnets Fe and FeSn, at 1.7 and 2.6 times the measured."}, "notes": ["BoltzTraP2 interpolated the bands from 165 irreducible k-points. The sums over the Fermi surface are at 300 K, without spin–orbit coupling. The plasma frequency is Drude's, unscreened. All electrons are taken to have one mean free path λ, which isn't calculated. Correlations that make electrons heavier are left out."], "values": {"plasma_frequency_eV": 6.2, "rms_fermi_velocity_1e5_m_per_s": 8.12, "resistivity_times_mean_free_path_1e-16_ohm_m2": 11.3}, "structure": {"cell": {"a": 7.901}, "sites": [["Ca", "4a", 0, 0, 0], ["Mg", "4c", 0.25, 0.25, 0.25], ["Ag", "16e", 0.6246, 0.6246, 0.6246]], "relaxed_in": "r²SCAN", "starting_structure": "a calculated one from the Alexandria database"}, "ground_state": {"method": "r²SCAN", "program": "dft", "energy_above_hull_meV_per_atom": 31, "magnetic_order": "none"}, "notes_on_the_results": {"notes": ["On their own k-mesh, these sums have 0.46 states per eV and atom at the Fermi level."]}, "run_times": {"this_property": ["r²SCAN single point with band energies, 3 runs (6 atoms, 7×7×7 k-mesh): from 10 s (bands at 35 k-points) to 28 s (bands at 165 k-points) on 4 vCPUs (Intel Xeon), summing to 54 s.", "r²SCAN single point with band energies, 2 runs (6 atoms, 7×7×7 k-mesh, bands at 320 k-points): 14 to 17 s each on 16 vCPUs (AMD EPYC).", "BoltzTraP2, band interpolation and Boltzmann transport, 3 runs (6 atoms, 5 bands): from 15 s (165 irreducible k-points) to 19 s (72 irreducible k-points) on 4 vCPUs (AMD EPYC), summing to 51 s.", "Together these used 15 vCPU-minutes."]}}